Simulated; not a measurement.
{"formula": "MgS", "space_group": "F-43m", "property": "shifts of the vibrations at Γ with pressure", "method": {"name": "harmonic modes at Γ, from force constants by perturbation theory in r²SCAN, in cells with 2% less and more volume, with the shape and atoms relaxed", "program": "The DFT code, with our own scripts for the modes and their slopes", "known_error": "In our tests on 14 insulators without moments, half of 62 measured slopes, all under 10 cm⁻¹ per GPa, were met within 0.4, and nine in ten within 1.1."}, "notes": ["A Grüneisen parameter is −d ln ν/d ln V, and a slope is that times the frequency over the bulk modulus, both at zero pressure and 0 K.", "Polar modes are taken at their transverse frequencies.", "In our tests, two codes' Grüneisen parameters differed by up to 0.15 for lines above 170 cm⁻¹, and mostly by up to 0.4 for those from 90 to 150, and none under 90 was compared.", "The remaining notes are on the crystal's structure and ground state.", "The gap in r²SCAN is typically 20 to 30% too narrow, by our tests."], "values": {"highest_mode_slope_cm-1_per_GPa": 8.8, "highest_mode_gruneisen_parameter": 1.57, "least_gruneisen_parameter_of_modes_from_50_cm-1": 1.57, "modes": [{"frequency_cm-1": 336, "symmetry": "T2", "allowed_in": "Raman and infrared", "gruneisen_parameter": 1.57, "slope_cm-1_per_GPa": 8.8, "kinetic_energy_and_motion": "Mg 57%, S 43%"}], "bulk_modulus_GPa": 60}, "measured": ["Measured on MgS (Fm-3m): bulk modulus 78.9 GPa (powder, high-pressure equation of state).", "Measured on MgS (Fm-3m): bulk modulus 78.9 GPa."], "structure": {"cell": {"a": 5.663}, "sites": [["Mg", "4a", 0, 0, 0], ["S", "4c", 0.25, 0.25, 0.25]], "relaxed_in": "r²SCAN", "starting_structure": "a calculated one from the Open Quantum Materials Database"}, "ground_state": {"method": "r²SCAN", "program": "dft", "energy_above_hull_meV_per_atom": 31, "magnetic_order": "none"}, "notes_on_the_results": {"notes": ["A separate calculation of its harmonic spectrum, by frozen waves, found no imaginary mode at its own wavevectors.", "The remaining notes are on the crystal's structure and ground state.", "The crystal lies 31 meV per atom above another structure of this formula, a measured one (COD 9008672) in space group Fm-3m."]}, "run_times": {"this_property": ["r²SCAN relaxation in a fixed cell, 3 runs (2 atoms, 9×9×9 k-mesh, 1 step): 4 to 5 s each on 4 vCPUs, summing to 14 s.", "r²SCAN DFPT Γ-point phonons with their ground state, 3 runs (2 atoms, 6×6×6 k-mesh): 6 to 7 s each on 4 vCPUs (AMD EPYC), summing to 19 s.", "Together these used 2.2 vCPU-minutes."]}}